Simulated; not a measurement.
{"series": "ZnO with 4 X on cation sites, in a cell of 48 formula units, as a film at +2% strain", "what_changes": "the element X", "about": "These values are gathered from the members' own records, and the series may have further members that aren't given here. A pair of members is compared in the methods that have both. The methods disagree on it if two put it in opposite orders, each by more than any stated margin, and it's otherwise too close to tell if one is within that margin. Signs are counted likewise. A percentage is null where the mean size is within the margin. Agreement between methods doesn't show that they're right.", "quantities": [{"quantity": "the wurtzite phase's gap, in eV", "methods_and_checks": ["DFT, from structures that the learned potential PET-MAD proposed. Each semilocal functional has its own relaxations, and any other method is a single point on those of r²SCAN+rVV10. A film is a bulk cell, strained from its own composition's stress-free wurtzite phase. The gap counts a defect's level. The nearest checks against measurements follow. The HSE06 gap, against AlScN, AlBN, AlYN and ZnMgO films: 12% off on 13 values (mark 10%); the changes are 39% off; 7 of 8 go the right way. This missed our marks."], "members": [{"member": "Be", "r²SCAN+rVV10": 1.48, "r²SCAN": 1.52, "PBEsol": 0.98, "LDA": 1.08, "HSE06": 2.81}, {"member": "Ca", "r²SCAN+rVV10": 1.47, "r²SCAN": 1.51, "PBEsol": 1.0, "LDA": 1.09, "HSE06": 2.79}, {"member": "Cd", "r²SCAN+rVV10": 1.06, "r²SCAN": 1.11, "PBEsol": 0.59, "LDA": 0.66, "HSE06": 2.37}], "agreement": {"margin": 0.03, "all methods": {"on_each_member's_sign": {"agree": 3, "disagree": 0}, "on_each_pair's_order": {"agree": 2, "disagree": 0, "too_close_to_tell": 1}}, "r²SCAN against r²SCAN+rVV10": {"on_each_member's_sign": {"agree": 3, "disagree": 0}, "on_each_pair's_order": {"agree": 2, "disagree": 0, "too_close_to_tell": 1}, "mean_difference": 0.0433, "mean_absolute_difference_as_percent_of_the_mean_size": 3.2, "mean_absolute_difference_in_changes_between_members_as_percent_of_their_mean_size": 2.4}, "PBEsol against r²SCAN+rVV10": {"on_each_member's_sign": {"agree": 3, "disagree": 0}, "on_each_pair's_order": {"agree": 2, "disagree": 0, "too_close_to_tell": 1}, "mean_difference": -0.48, "mean_absolute_difference_as_percent_of_the_mean_size": 35.9, "mean_absolute_difference_in_changes_between_members_as_percent_of_their_mean_size": 7.1}, "LDA against r²SCAN+rVV10": {"on_each_member's_sign": {"agree": 3, "disagree": 0}, "on_each_pair's_order": {"agree": 2, "disagree": 0, "too_close_to_tell": 1}, "mean_difference": -0.393, "mean_absolute_difference_as_percent_of_the_mean_size": 29.4, "mean_absolute_difference_in_changes_between_members_as_percent_of_their_mean_size": 4.8}, "HSE06 against r²SCAN+rVV10": {"on_each_member's_sign": {"agree": 3, "disagree": 0}, "on_each_pair's_order": {"agree": 2, "disagree": 0, "too_close_to_tell": 1}, "mean_difference": 1.32, "mean_absolute_difference_as_percent_of_the_mean_size": 98.8, "mean_absolute_difference_in_changes_between_members_as_percent_of_their_mean_size": 4.8}}}, {"quantity": "the barrier to uniform reversal by the layered hexagonal structure, in meV per formula unit", "methods_and_checks": ["DFT, from structures that the learned potential PET-MAD proposed. Each semilocal functional has its own relaxations, and any other method is a single point on those of r²SCAN+rVV10. A film is a bulk cell, strained from its own composition's stress-free wurtzite phase. A barrier is its top over the starting state, so it leaves out the larger climb from any lower structure on the way. Barriers have no measured values. The nearest checks against measurements follow, for r²SCAN+rVV10. The steepest slope of a uniform reversal's energy against its polarisation, in stress-free cells, against alloy films' coercive fields: 4.0 times as large on 9 values (mark 50%). This missed our marks. In clamped AlScN it's 6 times. Films switch by nuclei and moving walls. That slope's relative changes, against those of coercive fields: the changes are 39% off; 12 of 14 go the right way. This met our marks."], "members": [{"member": "Be", "r²SCAN+rVV10": 162.5, "r²SCAN": 162.8, "PBEsol": 165.8, "LDA": 179.3, "HSE06": 188.3}, {"member": "Ca", "r²SCAN+rVV10": 129.0, "r²SCAN": 133.3, "PBEsol": 135.1, "LDA": 142.4, "HSE06": 165.4}, {"member": "Cd", "r²SCAN+rVV10": 146.6, "r²SCAN": 150.7, "PBEsol": 152.2, "LDA": 162.5, "HSE06": 185.6}], "agreement": {"margin": 2.0, "all methods": {"on_each_member's_sign": {"agree": 3, "disagree": 0}, "on_each_pair's_order": {"agree": 3, "disagree": 0}}, "r²SCAN against r²SCAN+rVV10": {"on_each_member's_sign": {"agree": 3, "disagree": 0}, "on_each_pair's_order": {"agree": 3, "disagree": 0}, "mean_difference": 2.9, "mean_absolute_difference_as_percent_of_the_mean_size": 2.0, "mean_absolute_difference_in_changes_between_members_as_percent_of_their_mean_size": 11.9}, "PBEsol against r²SCAN+rVV10": {"on_each_member's_sign": {"agree": 3, "disagree": 0}, "on_each_pair's_order": {"agree": 3, "disagree": 0}, "mean_difference": 5.0, "mean_absolute_difference_as_percent_of_the_mean_size": 3.4, "mean_absolute_difference_in_changes_between_members_as_percent_of_their_mean_size": 8.4}, "LDA against r²SCAN+rVV10": {"on_each_member's_sign": {"agree": 3, "disagree": 0}, "on_each_pair's_order": {"agree": 3, "disagree": 0}, "mean_difference": 15.4, "mean_absolute_difference_as_percent_of_the_mean_size": 10.5, "mean_absolute_difference_in_changes_between_members_as_percent_of_their_mean_size": 10.1}, "HSE06 against r²SCAN+rVV10": {"on_each_member's_sign": {"agree": 3, "disagree": 0}, "on_each_pair's_order": {"agree": 3, "disagree": 0}, "mean_difference": 33.7, "mean_absolute_difference_as_percent_of_the_mean_size": 23.1, "mean_absolute_difference_in_changes_between_members_as_percent_of_their_mean_size": 39.4}}}, {"quantity": "the barrier on the lowest free path found, in meV per formula unit", "methods_and_checks": ["DFT, from structures that the learned potential PET-MAD proposed. Each semilocal functional has its own relaxations, and any other method is a single point on those of r²SCAN+rVV10. A film is a bulk cell, strained from its own composition's stress-free wurtzite phase. A barrier is its top over the starting state, so it leaves out the larger climb from any lower structure on the way. On a free path the rows of atoms needn't reverse in step, so its barrier depends on the cell's size. The main method is r²SCAN+rVV10. The other methods have only the saddle that is highest in the main one. Barriers have no measured values. The nearest checks against measurements follow, for r²SCAN+rVV10. The steepest slope of a uniform reversal's energy against its polarisation, in stress-free cells, against alloy films' coercive fields: 4.0 times as large on 9 values (mark 50%). This missed our marks. In clamped AlScN it's 6 times. Films switch by nuclei and moving walls. That slope's relative changes, against those of coercive fields: the changes are 39% off; 12 of 14 go the right way. This met our marks."], "members": [{"member": "Be", "r²SCAN+rVV10": 54.2, "r²SCAN": 50.2, "PBEsol": 49.0, "LDA": 55.2, "HSE06": 48.8}, {"member": "Ca", "r²SCAN+rVV10": 47.4, "r²SCAN": 43.9, "PBEsol": 42.6, "LDA": 48.1, "HSE06": 43.1}, {"member": "Cd", "r²SCAN+rVV10": 54.8, "r²SCAN": 50.9, "PBEsol": 49.5, "LDA": 55.6, "HSE06": 50.7}], "agreement": {"margin": 2.0, "all methods": {"on_each_member's_sign": {"agree": 3, "disagree": 0}, "on_each_pair's_order": {"agree": 2, "disagree": 0, "too_close_to_tell": 1}}, "r²SCAN against r²SCAN+rVV10": {"on_each_member's_sign": {"agree": 3, "disagree": 0}, "on_each_pair's_order": {"agree": 2, "disagree": 0, "too_close_to_tell": 1}, "mean_difference": -3.8, "mean_absolute_difference_as_percent_of_the_mean_size": 7.3, "mean_absolute_difference_in_changes_between_members_as_percent_of_their_mean_size": 6.8}, "PBEsol against r²SCAN+rVV10": {"on_each_member's_sign": {"agree": 3, "disagree": 0}, "on_each_pair's_order": {"agree": 2, "disagree": 0, "too_close_to_tell": 1}, "mean_difference": -5.1, "mean_absolute_difference_as_percent_of_the_mean_size": 9.8, "mean_absolute_difference_in_changes_between_members_as_percent_of_their_mean_size": 6.8}, "LDA against r²SCAN+rVV10": {"on_each_member's_sign": {"agree": 3, "disagree": 0}, "on_each_pair's_order": {"agree": 2, "disagree": 0, "too_close_to_tell": 1}, "mean_difference": 0.833, "mean_absolute_difference_as_percent_of_the_mean_size": 1.6, "mean_absolute_difference_in_changes_between_members_as_percent_of_their_mean_size": 4.1}, "HSE06 against r²SCAN+rVV10": {"on_each_member's_sign": {"agree": 3, "disagree": 0}, "on_each_pair's_order": {"agree": 2, "disagree": 0, "too_close_to_tell": 1}, "mean_difference": -4.6, "mean_absolute_difference_as_percent_of_the_mean_size": 8.8, "mean_absolute_difference_in_changes_between_members_as_percent_of_their_mean_size": 17.6}}}, {"quantity": "the polarisation that reverses by the layered hexagonal structure, in μC/cm²", "methods_and_checks": ["DFT, from structures that the learned potential PET-MAD proposed. Each semilocal functional has its own relaxations, and any other method is a single point on those of r²SCAN+rVV10. A film is a bulk cell, strained from its own composition's stress-free wurtzite phase. The nearest checks against measurements follow, for r²SCAN+rVV10. The polarisation, against the remanent one of AlScN, AlBN, AlYN, AlGdN, GaScN and ZnMgO films: 7% off on 15 values (mark 10%); the changes are 37% off; 6 of 6 go the right way. This met our marks."], "members": [{"member": "Be", "r²SCAN+rVV10": 79.3, "r²SCAN": 79.2, "PBEsol": 80.0, "LDA": 82.1}, {"member": "Ca", "r²SCAN+rVV10": 71.1, "r²SCAN": 71.1, "PBEsol": 72.4, "LDA": 74.0}, {"member": "Cd", "r²SCAN+rVV10": 74.2, "r²SCAN": 74.1, "PBEsol": 75.2, "LDA": 77.1}], "agreement": {"margin": 0.3, "all methods": {"on_each_member's_sign": {"agree": 3, "disagree": 0}, "on_each_pair's_order": {"agree": 3, "disagree": 0}}, "r²SCAN against r²SCAN+rVV10": {"on_each_member's_sign": {"agree": 3, "disagree": 0}, "on_each_pair's_order": {"agree": 3, "disagree": 0}, "mean_difference": -0.0667, "mean_absolute_difference_as_percent_of_the_mean_size": 0.1, "mean_absolute_difference_in_changes_between_members_as_percent_of_their_mean_size": 1.2}, "PBEsol against r²SCAN+rVV10": {"on_each_member's_sign": {"agree": 3, "disagree": 0}, "on_each_pair's_order": {"agree": 3, "disagree": 0}, "mean_difference": 1.0, "mean_absolute_difference_as_percent_of_the_mean_size": 1.3, "mean_absolute_difference_in_changes_between_members_as_percent_of_their_mean_size": 7.3}, "LDA against r²SCAN+rVV10": {"on_each_member's_sign": {"agree": 3, "disagree": 0}, "on_each_pair's_order": {"agree": 3, "disagree": 0}, "mean_difference": 2.87, "mean_absolute_difference_as_percent_of_the_mean_size": 3.8, "mean_absolute_difference_in_changes_between_members_as_percent_of_their_mean_size": 1.2}}}]}